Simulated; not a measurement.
{"material": "amorphous SiO₂/largely crystalline HfO₂ with an oxide layer of 50% Ca and 50% Ta", "family": "dipole layers between amorphous silica and largely crystalline hafnia", "design": {"dopant": "Ta", "codopant": "Ca", "share": 50}, "added_cations_1e14_per_cm2": {"Ca": 3.63, "Ta": 3.63}, "method": "Learned potentials made this structure. NEP89 quenched the two films, and PET-MAD relaxed them, and then, with every mass set to 25 u, melted the middle of the stack at 5000 K, held it at 3200 K for 4.5 ps, cooled it to 1400 K in 9 ps and then to 100 K, and relaxed it. r²SCAN at 500 eV (PAW, Γ point, dipole correction) then relaxed it for up to 12 steps, towards 0.12 eV/Å. Atoms tagged 0 stayed where the potentials put them, and those tagged 2 moved as one body. The undoped stacks' and crystalline oxides' values were calculated beforehand in the DFT code, with the same PAW files. A threshold shift is the vacuum step of a blank, which is the same stack with a layer of HfO₂, less this stack's.", "check_against_measurements": "This method missed its check: for six elements, differences between mean shifts were 0.32 V off, where 0.25 was allowed and predicting no change gives 0.44. That supports a large change's direction, and not its size. The other quantities are unchecked. No measured shift was compared for Ca.", "limits": "There is no silicon channel, gate metal or fixed charge, and the layer was put at the interface by hand. The potentials have no explicit long-range electrostatics. PET-MAD's energies favour large dipoles more than r²SCAN's do, so it probably exaggerates differences between layers. The slab's free faces can set its gap. The melt's height is fixed by an assumed volume for each oxide, which the added thickness mostly repeats.", "note": "This is one small glass. Its step scatters from glass to glass by 0.6 to 1.2 V, depending on the layer, so only the mean of many is a prediction. A state's shares are as the DFT code divides it among the atoms, and another division would give other shares.", "zero_of_the_shifts": "The blank only adds HfO₂ to HfO₂, which should shift nothing, yet its vacuum step lies 0.26 ± 0.05 V from that of the stack with no layer, for an unknown cause. So the zero of these shifts is unsure by about that much, and those from the blank were mostly more negative than the measured ones.", "threshold_shift_of_all_cells_V": {"mean": -0.554, "standard_error": 0.076, "cells": 128, "mean_from_the_stack_with_no_layer": -0.289}, "r2SCAN": {"vacuum_step_hafnia_less_silica_eV": -0.048, "slab_gap_eV": 3.709, "highest_filled_state_shares": {"Si": 0.0, "O": 0.95, "Hf": 0.02, "Ca": 0.02, "Ta": 0.01}, "lowest_empty_state_shares": {"Si": 0.04, "O": 0.41, "Hf": 0.03, "Ca": 0.05, "Ta": 0.47}, "threshold_shift_V": -1.345, "largest_force_left_eV_per_angstrom": 0.092, "dopants": {"Ca": {"effective_coordination_number": 4.85, "oxygen_bond_angstrom": 2.325, "share_of_its_oxygens_on_Si": 0.41, "share_of_its_oxygens_on_Hf": 0.35}, "Ta": {"effective_coordination_number": 4.55, "oxygen_bond_angstrom": 1.924, "share_of_its_oxygens_on_Si": 0.06, "share_of_its_oxygens_on_Hf": 0.67}}, "Si_O_Si_bridges": 46, "oxygens_on_one_Si": 4, "O_O_bonds": 0}, "structure_from_the_learned_potentials": {"cell_angstrom": [10.5, 10.5, 29.0], "elements": "Si O O O O O O O O O Si Si O Si O O O O O Si O O Si Si Si O O Si O O O O O Si Si Si Si O O O Si O Si O O Si O Si O O O O O O O Si Si O O Si O Si Si O O Si O O O O O Si Hf Hf O Hf Hf O O O Hf O Hf O O O O O O O O O O O Hf Hf O O O O O O O O O O O Hf O O O Hf O Hf Hf O Hf O O Hf O Hf Hf O O Hf O O Hf O O Hf Hf O Hf O O O Hf O Hf O O Hf O Ca O O O O Ca Ta O O Ca O O O Ca O Ta Ta O O O Ta", "tags": "0100100000001111101000011001101000111101010101101010101100100110000111101112121222122222222111221122211212211212121112121222111221112121111212211111111111111111111111", "positions_angstrom": [[1.001, 0.464, 6.162], [0.862, 9.367, 9.947], [0.733, 9.462, 5.536], [10.414, 1.648, 5.821], [9.126, 9.976, 14.46], [9.079, 9.995, 8.5], [3.467, 5.588, 7.375], [7.79, 6.24, 5.174], [2.524, 7.428, 5.549], [0.857, 7.606, 7.487], [3.625, 1.691, 6.626], [9.263, 5.832, 5.757], [0.521, 1.959, 15.28], [4.287, 9.755, 11.726], [7.656, 1.261, 12.502], [9.954, 2.562, 11.961], [7.677, 3.954, 12.086], [1.061, 4.887, 7.724], [0.657, 0.178, 12.182], [0.24, 6.236, 8.117], [2.949, 3.075, 7.113], [9.174, 3.035, 7.854], [0.988, 7.881, 5.885], [7.976, 5.282, 11.213], [3.438, 2.905, 10.622], [4.939, 6.402, 5.226], [7.831, 2.153, 5.796], [0.5, 1.542, 11.244], [0.332, 6.438, 9.711], [4.55, 7.909, 7.306], [4.627, 2.078, 9.885], [6.599, 3.22, 7.854], [0.977, 0.293, 7.768], [2.572, 4.368, 7.987], [8.206, 2.454, 11.692], [0.055, 10.389, 8.982], [0.356, 6.373, 11.328], [7.443, 8.944, 10.342], [10.41, 6.859, 5.164], [5.406, 8.593, 12.021], [3.802, 6.824, 6.341], [7.936, 2.338, 10.074], [9.294, 2.764, 6.23], [7.961, 4.843, 9.622], [5.089, 1.95, 5.958], [6.357, 7.85, 10.909], [2.956, 4.064, 9.567], [7.906, 3.385, 8.831], [1.98, 2.198, 11.08], [3.947, 0.714, 7.859], [5.366, 2.28, 14.443], [9.305, 6.053, 7.381], [10.375, 1.237, 9.833], [6.349, 5.993, 7.336], [1.69, 4.546, 15.106], [4.146, 2.056, 13.398], [7.565, 9.588, 8.83], [6.233, 4.165, 5.399], [0.498, 7.89, 12.019], [6.339, 5.727, 5.73], [6.504, 0.295, 8.604], [4.972, 0.684, 9.098], [1.224, 9.247, 11.523], [2.498, 0.951, 5.714], [7.126, 8.416, 7.811], [6.422, 2.822, 6.267], [9.533, 4.225, 5.505], [6.998, 6.524, 11.572], [5.556, 7.276, 9.618], [4.037, 3.176, 12.12], [4.502, 10.063, 10.155], [5.906, 7.376, 8.041], [1.87, 2.917, 19.656], [8.826, 2.826, 19.715], [3.449, 7.349, 15.64], [8.812, 7.063, 23.407], [5.364, 7.971, 19.743], [1.808, 8.317, 21.822], [3.66, 9.457, 20.153], [1.812, 0.342, 22.017], [3.561, 9.729, 22.306], [5.311, 8.317, 21.824], [7.076, 5.295, 18.285], [0.064, 5.913, 23.83], [3.561, 3.106, 23.777], [8.811, 5.59, 22.021], [0.061, 8.353, 23.779], [5.31, 3.066, 21.821], [7.057, 3.105, 23.777], [7.06, 8.355, 23.782], [3.562, 0.666, 23.831], [7.084, 9.46, 20.158], [3.689, 6.938, 19.72], [1.79, 9.332, 18.44], [3.561, 4.478, 22.306], [0.061, 9.728, 22.309], [5.454, 9.324, 18.16], [1.858, 1.412, 17.947], [0.062, 3.104, 23.775], [7.06, 0.666, 23.836], [1.812, 3.068, 21.821], [5.694, 6.836, 17.56], [0.171, 1.752, 19.954], [3.562, 5.915, 23.833], [6.856, 4.233, 16.185], [8.81, 8.317, 21.824], [5.313, 0.341, 22.017], [0.056, 0.24, 18.579], [5.178, 1.406, 18.134], [5.31, 5.592, 22.018], [3.76, 2.996, 16.442], [7.061, 9.728, 22.311], [1.321, 3.937, 17.804], [1.813, 7.062, 23.404], [5.17, 2.828, 19.768], [0.016, 6.925, 19.955], [7.099, 0.336, 18.405], [8.81, 0.341, 22.022], [6.348, 8.722, 15.375], [5.312, 1.813, 23.404], [7.069, 4.237, 20.138], [8.811, 1.813, 23.406], [5.311, 7.063, 23.407], [7.06, 5.916, 23.831], [3.518, 4.11, 20.182], [3.536, 0.166, 18.495], [7.03, 1.717, 19.869], [0.062, 0.665, 23.831], [1.812, 1.814, 23.404], [8.837, 6.68, 17.923], [10.362, 9.514, 20.161], [1.944, 7.821, 19.775], [7.06, 4.478, 22.306], [8.903, 1.366, 18.246], [0.062, 4.478, 22.305], [0.142, 4.285, 20.13], [8.84, 4.192, 18.23], [7.054, 6.843, 19.779], [8.751, 8.074, 19.665], [1.814, 5.592, 22.014], [10.494, 5.532, 18.461], [3.557, 8.356, 23.776], [8.81, 3.067, 21.822], [1.77, 8.342, 16.528], [3.46, 1.626, 19.955], [6.925, 0.312, 14.306], [2.799, 9.097, 11.842], [8.656, 9.369, 18.082], [1.658, 9.373, 14.442], [6.927, 1.262, 16.428], [8.829, 8.186, 16.07], [0.317, 0.087, 14.809], [4.457, 0.542, 12.703], [5.535, 3.912, 18.134], [1.246, 3.614, 13.167], [9.418, 5.783, 11.73], [3.57, 9.645, 16.631], [0.292, 9.977, 16.575], [1.878, 6.812, 13.994], [1.543, 6.832, 17.942], [1.943, 3.07, 16.168], [4.97, 8.216, 16.466], [1.488, 5.544, 12.081], [0.361, 7.354, 15.559], [2.712, 2.143, 14.104], [5.758, 2.795, 16.409]]}, "structure_after_r2SCAN": {"cell_angstrom": [10.5, 10.5, 29.0], "elements": "Si O O O O O O O O O Si Si O Si O O O O O Si O O Si Si Si O O Si O O O O O Si Si Si Si O O O Si O Si O O Si O Si O O O O O O O Si Si O O Si O Si Si O O Si O O O O O Si Hf Hf O Hf Hf O O O Hf O Hf O O O O O O O O O O O Hf Hf O O O O O O O O O O O Hf O O O Hf O Hf Hf O Hf O O Hf O Hf Hf O O Hf O O Hf O O Hf Hf O Hf O O O Hf O Hf O O Hf O Ca O O O O Ca Ta O O Ca O O O Ca O Ta Ta O O O Ta", "tags": "0100100000001111101000011001101000111101010101101010101100100110000111101112121222122222222111221122211212211212121112121222111221112121111212211111111111111111111111", "positions_angstrom": [[1.001, 0.464, 6.162], [0.852, 9.352, 9.939], [0.733, 9.462, 5.536], [10.414, 1.648, 5.821], [9.184, 10.07, 14.314], [9.079, 9.995, 8.5], [3.467, 5.588, 7.375], [7.79, 6.24, 5.174], [2.524, 7.428, 5.549], [0.857, 7.606, 7.487], [3.625, 1.691, 6.626], [9.263, 5.832, 5.757], [0.513, 2.087, 15.117], [4.278, 9.731, 11.692], [7.624, 1.211, 12.394], [9.927, 2.537, 11.92], [7.656, 3.923, 12.065], [1.061, 4.887, 7.724], [0.652, 0.178, 12.144], [0.24, 6.236, 8.117], [2.949, 3.075, 7.113], [9.174, 3.035, 7.854], [0.988, 7.881, 5.885], [7.974, 5.26, 11.217], [3.428, 2.903, 10.607], [4.939, 6.402, 5.226], [7.831, 2.153, 5.796], [0.494, 1.539, 11.208], [0.307, 6.432, 9.705], [4.55, 7.909, 7.306], [4.616, 2.072, 9.87], [6.599, 3.22, 7.854], [0.977, 0.293, 7.768], [2.572, 4.368, 7.987], [8.192, 2.434, 11.651], [0.056, 10.376, 8.98], [0.353, 6.348, 11.326], [7.443, 8.929, 10.333], [10.41, 6.859, 5.164], [5.388, 8.567, 11.998], [3.802, 6.824, 6.341], [7.929, 2.32, 10.038], [9.294, 2.764, 6.23], [7.962, 4.837, 9.619], [5.089, 1.95, 5.958], [6.362, 7.834, 10.908], [2.951, 4.066, 9.556], [7.906, 3.385, 8.831], [1.974, 2.186, 11.047], [3.947, 0.714, 7.859], [5.406, 2.284, 14.325], [9.305, 6.053, 7.381], [10.371, 1.238, 9.799], [6.349, 5.993, 7.336], [1.716, 4.59, 14.996], [4.153, 2.045, 13.338], [7.565, 9.588, 8.83], [6.233, 4.165, 5.399], [0.49, 7.866, 11.999], [6.339, 5.727, 5.73], [6.504, 0.295, 8.604], [4.972, 0.677, 9.098], [1.216, 9.224, 11.521], [2.498, 0.951, 5.714], [7.126, 8.416, 7.811], [6.422, 2.822, 6.267], [9.533, 4.225, 5.505], [7.008, 6.513, 11.571], [5.567, 7.254, 9.612], [4.04, 3.181, 12.086], [4.505, 10.034, 10.121], [5.906, 7.376, 8.041], [1.95, 3.126, 19.501], [8.918, 3.012, 19.544], [3.52, 7.469, 15.505], [8.893, 7.256, 23.232], [5.429, 8.153, 19.597], [1.89, 8.51, 21.647], [3.756, 9.651, 19.973], [1.893, 0.535, 21.842], [3.642, 9.922, 22.131], [5.392, 8.51, 21.649], [7.169, 5.481, 18.16], [0.145, 6.106, 23.655], [3.642, 3.299, 23.602], [8.892, 5.783, 21.846], [0.142, 8.546, 23.604], [5.391, 3.259, 21.646], [7.138, 3.298, 23.602], [7.142, 8.548, 23.607], [3.644, 0.859, 23.656], [7.157, 9.649, 19.981], [3.754, 7.133, 19.572], [1.878, 9.533, 18.265], [3.642, 4.671, 22.131], [0.142, 9.921, 22.134], [5.521, 9.469, 17.976], [1.939, 1.587, 17.652], [0.143, 3.298, 23.6], [7.141, 0.859, 23.66], [1.893, 3.261, 21.646], [5.777, 6.966, 17.396], [0.284, 1.924, 19.741], [3.643, 6.108, 23.658], [6.916, 4.349, 15.921], [8.891, 8.51, 21.649], [5.394, 0.534, 21.842], [0.116, 0.401, 18.394], [5.265, 1.56, 17.967], [5.391, 5.785, 21.842], [3.849, 3.192, 16.282], [7.142, 9.921, 22.136], [1.407, 4.112, 17.66], [1.894, 7.255, 23.229], [5.239, 2.995, 19.597], [0.087, 7.099, 19.79], [7.186, 0.511, 18.264], [8.891, 0.534, 21.846], [6.425, 8.803, 15.202], [5.393, 2.006, 23.229], [7.164, 4.43, 19.969], [8.892, 2.006, 23.231], [5.392, 7.256, 23.232], [7.141, 6.109, 23.656], [3.61, 4.291, 19.999], [3.63, 0.313, 18.298], [7.106, 1.91, 19.707], [0.143, 0.858, 23.656], [1.893, 2.007, 23.229], [8.907, 6.859, 17.776], [10.451, 9.687, 19.977], [2.006, 8.022, 19.609], [7.141, 4.672, 22.131], [8.974, 1.544, 18.1], [0.143, 4.671, 22.13], [0.213, 4.47, 19.956], [8.923, 4.368, 18.049], [7.126, 7.031, 19.623], [8.828, 8.249, 19.508], [1.895, 5.786, 21.839], [10.582, 5.724, 18.286], [3.638, 8.549, 23.601], [8.891, 3.26, 21.647], [1.847, 8.522, 16.349], [3.504, 1.804, 19.721], [6.975, 0.368, 14.256], [2.796, 9.075, 11.779], [8.744, 9.544, 17.914], [1.704, 9.477, 14.316], [7.029, 1.401, 16.286], [8.903, 8.291, 15.918], [0.362, 0.213, 14.635], [4.432, 0.537, 12.634], [5.674, 4.06, 17.962], [1.156, 3.578, 13.177], [9.419, 5.749, 11.732], [3.656, 9.792, 16.436], [0.349, 10.112, 16.409], [1.956, 6.669, 14.014], [1.631, 7.024, 17.799], [2.022, 3.111, 16.09], [5.049, 8.336, 16.309], [1.485, 5.494, 12.038], [0.441, 7.437, 15.459], [2.726, 2.112, 14.058], [5.851, 2.933, 16.247]]}, "run_times": ["melt and quench of 2 cells with the learned potential PET-MAD, 64 runs (166 atoms): 2,098 to 5,606 s each on 4 vCPUs (AMD EPYC, Intel Xeon).", "r²SCAN relaxation, 128 runs (166 atoms): 123 to 838 s each on 16 vCPUs (AMD EPYC, Intel Xeon).", "HSE06 single point, 4 runs (166 atoms): 647 to 908 s each on 16 vCPUs (AMD EPYC, Intel Xeon)."]}